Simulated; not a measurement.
{"formula": "NiPd9Sn2", "space_group": "P4/mmm", "property": "magnetic moments under pressure", "method": {"name": "r²SCAN, from cells of slightly less and more volume with the shape and atoms relaxed, at 0 K", "program": "dft", "known_error": "In our tests of r²SCAN on three strongly magnetic metals, the net moment's fall with pressure was within 12% of the measured one in two of them, but three times too small in YFe₂, and in 29 crystals whose d ln m/d ln V was 1 or more, another meta-GGA found no magnetic order in half, and typically differed by a factor of two in the rest."}, "notes": ["The values leave out spin–orbit coupling.", "The remaining notes are on the crystal's structure and ground state.", "r²SCAN can give a metal moments that are too large, or that the real one lacks, and can choose the wrong order."], "caution": "Some of these results are doubtful; see the notes after them.", "structure": {"cell": {"a": 3.974, "c": 11.724}, "sites": [["Ni", "1a", 0, 0, 0], ["Pd", "1c", 0.5, 0.5, 0], ["Pd", "2e", 0, 0.5, 0.5], ["Pd", "2h", 0.5, 0.5, 0.3295], ["Pd", "4i", 0, 0.5, 0.1573], ["Sn", "2g", 0, 0, 0.3266]], "relaxed_in": "r²SCAN", "starting_structure": "a calculated one from the Alexandria database"}, "values": {"log_moment_slope_with_log_volume": 0.56, "hydrostatic_bulk_modulus_GPa": 168}, "ground_state": {"method": "r²SCAN", "program": "dft", "energy_above_hull_meV_per_atom": 49, "magnetic_order": "ferromagnetic", "kind_of_order_is_decided_in_this_method": false}, "notes_on_the_results": {"notes": ["With 2% less and more volume (steps of 0.02 in ln V), and the shape and atoms relaxed, in the same magnetic order, the pressure changes by +3.54 and −3.18 GPa, which is a bulk modulus of 168 GPa. Each 1% of volume changes a by 0.33% and c by 0.34%.", "The integral of the spin density's size, which is 0.20 μB per atom, changes by −1.22% when squeezed and by +1.03% when stretched, so d ln m/d ln V is 0.56. The net moment changes by −0.022 and +0.019 μB per formula unit.", "Its elastic constants didn't settle whether the structure is mechanically stable, and these results are for it with its symmetry kept.", "The remaining notes are on the crystal's structure and ground state.", "The magnetic order is undecided, since the lowest states are too close to rank with confidence.", "A distortion to a lower symmetry strains the crystal by up to 0.5% and shifts atoms by up to 0.03 Å, which is averaged out in the structure that is given."]}, "run_times": {"this_property": ["r²SCAN relaxation in a fixed cell, 6 runs (24 atoms, 280 k-points, spin-polarised): from 2.7 min to 5.3 min (both of those: 3 steps) on 16 vCPUs (Intel Xeon), summing to 22 min."]}}